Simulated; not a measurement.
{"material": "A monolayer of Si₂SeTe (Si and Se above, Si and Te below), of SnS's type", "series": ["Monolayers of SnS's type, with X and Se above, X and Te below: the element X changes", "Monolayers of SnS's type, with Si and X above, Si and Te below: the element X changes", "Monolayers of SnS's type, with Si and Se above, Si and X below: the element X changes", "Monolayers of SnS's type, with Si and Se above, X and Te below: the element X changes"], "method": "Plane-wave PAW DFT in VASP, with static nuclei and a dipole correction, for a free-standing layer. It's relaxed in r²SCAN+rVV10 at 500 eV and 10×10 k-points, and everything is relaxed again in each of r²SCAN, PBEsol and LDA. In PBEsol and LDA, in which some of its forms have small gaps, the energies of its path and forms are instead from single points on those structures, with 20×20 k-points. The polar form's lattice is relaxed. HSE06 gives single points on the r²SCAN+rVV10 structures, at 350 eV and 8×8 k-points. Levels are generalised Kohn–Sham ones, on the mesh and the lines of symmetry, or for HSE06 on its mesh and at the main method's edges and valleys. Spin–orbit coupling is left out unless it's named, and starts with spin were tried in r²SCAN+rVV10. The layer's type of structure is assumed, and it may never have been made in that form. The polar form is tested by shaking it and relaxing it again without symmetry, in one cell. A reversal is the same in every cell, on the polar form's lattice. Its path is a climbing-image elastic band without symmetry, by way of the lowest of several forms that lie midway between the polarities. Any other of those that lies under that band's top gets a band too, and the lowest top, to within 1%, is the barrier. It's tested for a lower way beside it, by its curvatures or, if it's a midway form, by a shake. HSE06's barrier is only the highest of its energies at the summits and wells of r²SCAN+rVV10's path, and not its own saddle's. Real layers switch by nuclei and moving walls, so the barrier gives no coercive field or Curie temperature. The FFT grids are set by hand, so that compared runs share them, and VASP warns wherever one is under its accurate size.", "definitions": "The layer has two puckered planes, in a rectangular cell of 4 atoms. Its polar shift is the metals' along x (armchair), against the chalcogens that they face across the layer. The polarisation is the dipole per area, from Berry phases on the straight way from no shift, and the effective charge is a metal's share of that dipole over the shift. The potential's step is the electrostatic potential in the vacuum above less that below, and so is positive where the dipole points up. An electron's vacuum level is that much higher below than above. The barrier is the top of the path over the polar form, with that form's lattice held. A free lattice could instead turn its polar axis by way of the form with the shift along the diagonal, which lies far lower.", "known_errors": ["Against measurements, r²SCAN+rVV10's mean absolute error, as a share of their mean, is 0.4% for lattice constants (16 values; 8% in changes between like cases, with 15 of 16 the right way; mark met); 21% for polar displacements in the types of NbOI₂ and CuInP₂S₆ (8 values, mostly too low; 33% in changes between like cases, with 5 of 5 the right way; mark missed); 5% for the metals' pairing in NbOI₂'s type (3 values, mostly too high; 16% in changes between like cases, with 3 of 3 the right way; mark met); and it's right on whether one cell is polar, antipolar or centred for 17 of 17 compounds (mark met). The marks are our own, and were set beforehand. Nearly all those measurements are of bulk crystals, and some at room temperature. They don't include the lattices of SnS, SnSe, GeS or GeSe, on which the methods differ far more.", "Polarisations and barriers weren't checked against measurements. In an early sample of these monolayers, r²SCAN+rVV10's barriers differ from the RPA's by 4.6% (4 cases, mostly above, and 8% at worst). A barrier depends steeply on the lattice. Repeats with other shakes and four times the search found no lower form, and moved the relaxed barriers by up to 0.2 meV a cell in SnS, GeSe and In₂Se₃, and 2.5 meV (0.9%) in CuInP₂S₆.", "In an early sample, Quantum ESPRESSO differs from VASP by 0.1% (2 cases, mostly below, and 0.8% at worst) in the polarisation, and 3.0% (2 cases, and 47% at worst) in the barrier. Each such percentage is the sum of the differences' sizes over the sum of the values'. A later case can differ by more than the sample's worst.", "Band edges and gaps weren't checked against measurements. These methods' gaps, HSE06's included, are usually under a free layer's quasiparticle gap."], "doubts": ["Some of these results are doubtful; see the notes after them."], "verdict": {"r²SCAN+rVV10": "The polar form is a local minimum.", "r²SCAN": "The polar form is a local minimum.", "PBEsol": "The polar form is a local minimum.", "LDA": "The polar form is a local minimum.", "methods_agree_on_whether_it_has_a_stable_polar_form": "yes", "lower_forms": "Another form, listed below or met on the path of reversal, lies under it by at least 770 meV a cell in r²SCAN+rVV10, 590 meV a cell in r²SCAN, 637 meV a cell in PBEsol and 605 meV a cell in LDA."}, "form_relaxed_from_a_polar_start": {"r²SCAN+rVV10": {"lattice_A": [4.465, 3.864], "thickness_A": 2.6, "polar_shift_A": 0.496}, "r²SCAN": {"lattice_A": [4.81, 3.774], "thickness_A": 2.57, "polar_shift_A": 0.662}, "PBEsol": {"lattice_A": [4.107, 3.939], "thickness_A": 2.73, "polar_shift_A": 0.285}, "LDA": {"lattice_A": [4.077, 3.919], "thickness_A": 2.72, "polar_shift_A": 0.277}, "r²SCAN+rVV10_bonds_A": ["Si: 1 Se at 2.41, 2 Te at 2.68, 2 Te at 3.26", "Si: 2 Se at 2.53, 1 Te at 2.67, 2 Se at 3.43"], "polarisation_pC_per_m": {"r²SCAN": 562.0, "PBEsol": 391.0, "LDA": 392.0}, "effective_charge_e": {"r²SCAN": 4.8, "PBEsol": 6.9, "LDA": 7.1}, "potential's_step_V": {"r²SCAN+rVV10": -0.163, "r²SCAN": -0.139, "PBEsol": -0.17, "LDA": -0.164, "HSE06": -0.134}, "gap_eV": {"r²SCAN+rVV10": 0.679, "r²SCAN": 1.107, "PBEsol": 0.167, "PBEsol with spin–orbit coupling": 0.143, "LDA": 0.142, "HSE06": 0.953}, "valence_and_conduction_edges_against_the_vacuum_above_eV": {"r²SCAN+rVV10": [-4.257, -3.578], "r²SCAN": [-4.776, -3.669], "PBEsol": [-3.841, -3.674], "PBEsol with spin–orbit coupling": [-3.822, -3.679], "LDA": [-3.967, -3.825], "HSE06": [-4.358, -3.404]}, "their_places": {"r²SCAN+rVV10": ["0.72 of the way from Γ to X", "0.17 of the way from Y to S"], "PBEsol with spin–orbit coupling": ["0.75 of the way from Γ to X", "0.15 of the way from X to S"], "HSE06": ["0.75 of the way from Γ to X", "0.17 of the way from Y to S"]}}, "other_forms'_energies_on_that_lattice_meV_per_cell": {"with no polar shift": {"r²SCAN+rVV10": 406.57, "r²SCAN": 837.11, "PBEsol": 72.49, "LDA": 66.75, "HSE06": 449.5}, "with the shift turned along y": {"r²SCAN+rVV10": 356.87, "r²SCAN": 762.11, "PBEsol": 47.36, "LDA": 43.35}, "with the cell's two metals shifted opposite ways": {"r²SCAN+rVV10": "relaxes to the polar form", "r²SCAN": 325.29, "PBEsol": "relaxes to the polar form", "LDA": "relaxes to the polar form"}, "relaxed from a start with the two planes slid opposite ways, and the metals close together between the chalcogens": {"r²SCAN+rVV10": -769.61, "r²SCAN": -590.27, "PBEsol": -637.09, "LDA": -604.66}}, "other_forms'_energies_on_their_own_lattices_meV_per_cell": {"with no polar shift": {"r²SCAN+rVV10": 167.54, "r²SCAN": 200.88, "PBEsol": 48.33, "LDA": 45.76}, "with the shift along the diagonal": {"r²SCAN+rVV10": 69.01, "r²SCAN": 91.86, "PBEsol": 16.09, "LDA": 15.04}}, "reversal_with_the_lattice_held": {"barrier_meV_per_cell": {"r²SCAN+rVV10": 346.75, "r²SCAN": 611.54, "PBEsol": 47.36, "LDA": 43.35, "HSE06": 377.03}, "methods_agree_that_the_top_is_above_the_polar_form": "yes", "route": {"r²SCAN+rVV10": "Relaxed along its whole length. At its top the upper and lower metals' shifts are −0.01 and −0.17 Å along x, and their mean is 0.23 Å along y.", "r²SCAN": "Relaxed along its whole length. At its top the upper and lower metals' shifts are −0.15 and −0.24 Å along x, and their mean is 0.31 Å along y.", "PBEsol": "By the form with the shift turned along y, which is its top to within 0.5 meV.", "LDA": "By the form with the shift turned along y, which is its top to within 0.5 meV."}, "r²SCAN+rVV10_path": {"distance_over_all_atoms_A": [0.0, 0.16, 0.3, 0.47, 0.63, 0.78, 0.96, 1.14, 1.29, 1.47], "energy_meV_per_cell": [0.0, 65.0, 190.9, 287.1, 330.2, 346.7, 289.2, 165.9, 54.4, 0.0], "polar_shift_A": [0.5, 0.39, 0.28, 0.14, 0.01, -0.09, -0.22, -0.34, -0.43, -0.5], "bonds_at_the_top_A": ["Si: 1 Se at 2.37, 1 Te at 2.74, 1 Te at 2.79, 1 Te at 3.17, 1 Te at 3.22", "Si: 1 Se at 2.61, 1 Te at 2.65, 1 Se at 2.78, 1 Se at 3.18, 1 Se at 3.32"], "largest_force_left_at_the_top_eV_per_A": 0.018}}, "other_forms_in_larger_cells": {"search": "The learned potential PET-MAD relaxed 96 shaken starts in cells of 1×1, 2×1, 1×2, 3×1 and 2×2, on the polar form's lattice. r²SCAN+rVV10 then roughly relaxed its lowest other forms, which can lead back to one that is listed above.", "r²SCAN+rVV10": [{"cell": "3×1", "energy_over_the_polar_form_meV_per_cell": -155.0, "space_group_within_0.1_A": "Pm", "size_of_its_step_V": 0.28, "thickness_A": 4.68}, {"cell": "2×2", "energy_over_the_polar_form_meV_per_cell": 74.0, "space_group_within_0.1_A": "P1", "size_of_its_step_V": 0.17, "thickness_A": 2.71}]}, "r²SCAN+rVV10_structure_relaxed_from_a_polar_start": {"cell_A": [[4.465, 0.0, 0.0], [0.0, 3.8637, 0.0], [0.0, 0.0, 17.0]], "fractional_positions": {"Si": "0.1222 0.0000 0.5768; 0.5799 0.5000 0.4363", "Se": "0.4868 0.5000 0.5757", "Te": "0.9930 0.0000 0.4237"}}, "notes_on_the_results": {"doubts": ["In PBEsol with spin–orbit coupling and LDA the gap of the relaxed form is under 0.15 eV, or closed (bands that overlap can show as a negative gap, or as a small positive one). So small a gap is rough, since the k-mesh and the smearing can move it by a few hundredths of an eV or more.", "In r²SCAN+rVV10, r²SCAN, PBEsol and LDA the Berry phase can't be followed from no shift, as when the gap closes on the way. A polarisation is then given only if its last points are smooth, on the smallest branch that points the way in which it grows.", "In r²SCAN+rVV10, r²SCAN, PBEsol and LDA the gap closes with no polar shift or at the top, so those energies depend more on the k-mesh.", "In PBEsol and LDA the form with slid planes has little or no gap, so its energy depends more on the k-mesh."]}, "run_times": ["r²SCAN+rVV10 relaxation in VASP, 10 runs (4 atoms): 92 to 920 s each on 8 vCPUs (AMD EPYC, Intel Xeon).", "r²SCAN+rVV10 single point and bands in VASP (4 atoms): 126 s on 16 vCPUs (AMD EPYC).", "r²SCAN+rVV10 relaxation in VASP, 3 runs (4 to 12 atoms): 362 to 975 s each on 16 vCPUs (AMD EPYC).", "r²SCAN+rVV10 elastic band in VASP (4 atoms): 696 s on 32 vCPUs (AMD EPYC).", "r²SCAN+rVV10 Berry phases in VASP (4 atoms): 314 s on 16 vCPUs (AMD EPYC).", "r²SCAN relaxation in VASP, 10 runs (4 atoms): 56 to 751 s each on 16 vCPUs (AMD EPYC, Intel Xeon).", "r²SCAN single point and bands in VASP (4 atoms): 80 s on 32 vCPUs (AMD EPYC).", "r²SCAN relaxation in VASP (4 atoms): 345 s on 8 vCPUs (AMD EPYC).", "r²SCAN elastic band in VASP, 4 runs (4 atoms): 831 to 1,936 s each on 32 vCPUs (AMD EPYC).", "r²SCAN Berry phases in VASP (4 atoms): 451 s on 32 vCPUs (Intel Xeon).", "PBEsol relaxation in VASP, 8 runs (4 atoms): 87 to 443 s each on 8 vCPUs (AMD EPYC, Intel Xeon).", "PBEsol single point and bands in VASP (4 atoms): 54 s on 16 vCPUs (AMD EPYC).", "PBEsol single point and bands with spin–orbit coupling in VASP (4 atoms): 189 s on 32 vCPUs (AMD EPYC).", "PBEsol relaxation in VASP, 2 runs (4 atoms): 124 to 216 s each on 16 vCPUs (AMD EPYC).", "PBEsol elastic band in VASP (4 atoms): 357 s on 32 vCPUs (AMD EPYC).", "PBEsol Berry phases in VASP (4 atoms): 163 s on 16 vCPUs (AMD EPYC).", "PBEsol single points in VASP, 8 runs (4 atoms): 40 to 74 s each on 16 vCPUs (AMD EPYC, Intel Xeon).", "PBEsol single points in VASP, 5 runs (4 atoms): 34 to 72 s each on 32 vCPUs (AMD EPYC, Intel Xeon).", "LDA relaxation in VASP, 8 runs (4 atoms): 86 to 438 s each on 8 vCPUs (AMD EPYC, Intel Xeon).", "LDA single point and bands in VASP (4 atoms): 66 s on 16 vCPUs (AMD EPYC).", "LDA relaxation in VASP, 2 runs (4 atoms): 122 to 153 s each on 16 vCPUs (AMD EPYC, Intel Xeon).", "LDA elastic band in VASP (4 atoms): 200 s on 32 vCPUs (AMD EPYC).", "LDA Berry phases in VASP (4 atoms): 126 s on 16 vCPUs (AMD EPYC).", "LDA single points in VASP, 8 runs (4 atoms): 38 to 112 s each on 16 vCPUs (AMD EPYC, Intel Xeon).", "LDA single points in VASP, 5 runs (4 atoms): 32 to 81 s each on 32 vCPUs (AMD EPYC, Intel Xeon).", "HSE06 single point in VASP, 3 runs (4 atoms): 605 to 669 s each on 32 vCPUs (AMD EPYC, Intel Xeon).", "r²SCAN+rVV10 single points with spin in VASP (4 atoms): 417 s on 16 vCPUs (AMD EPYC).", "r²SCAN+rVV10 single points with spin in VASP (4 atoms): 352 s on 8 vCPUs (Intel Xeon).", "HSE06 Berry phases in VASP (4 atoms): 469 s on 16 vCPUs (Intel Xeon).", "a search for other forms with the learned potential PET-MAD (16 atoms): 70 s on 16 vCPUs (AMD EPYC).", "r²SCAN+rVV10 single points in VASP, 2 runs (12 to 16 atoms): 111 to 146 s each on 16 vCPUs (AMD EPYC, Intel Xeon).", "r²SCAN+rVV10 relaxation in VASP (16 atoms): 1,196 s on 32 vCPUs (Intel Xeon)."]}